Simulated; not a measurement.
{"formula": "C9H16CuN2O7", "space_group": "P-1", "property": "magnetic ground state among collinear orders", "method": {"name": "r²SCAN+rVV10", "program": "dft", "known_error": "On insulators without a U in our tests, it told rightly whether a magnet has a net moment or is an antiferromagnet in 124 of 135, missed measured ordered moments by 0.4 μB on average, and gave an order to 9 of 22 that really have none. Its competing phases and elements may have used any of our builds. Put on one zero, their energies agreed within 0.13 meV per atom in nine of ten, but about one magnetic run in fifty ended in another state."}, "notes": ["The moments are spins alone, and a site's is that within a sphere whose radius is about 0.4 of its atom's shortest bond.", "A label such as N1 counts that element's sites, in the structure's order.", "r²SCAN binds monovalent Cu in oxides too weakly against divalent Cu and the metal, by about 0.1 eV for each Cu atom in our test against measurement. So it makes Cu₂O unstable against CuO and Cu, though the real one is stable.", "Without a U, the gap in r²SCAN+rVV10 of a compound with moments on an open d shell can be several times too narrow."], "caution": "Some of these results are doubtful; see the notes after them.", "structure": {"cell": {"a": 7.668, "b": 8.63, "c": 10.33, "alpha": 74.62, "beta": 70.39, "gamma": 79.61}, "sites": [["N", "2i", 0.0623, 0.4355, 0.2521], ["N", "2i", 0.1832, 0.1701, 0.4092], ["H", "2i", 0.013, 0.086, 0.7535], ["H", "2i", 0.0357, 0.7693, 0.001], ["H", "2i", 0.1156, 0.3555, 0.7465], ["H", "2i", 0.1645, 0.032, 0.8348], ["H", "2i", 0.1759, 0.0521, 0.4617], ["H", "2i", 0.1766, 0.8856, 0.6746], ["H", "2i", 0.1892, 0.0991, 0.2285], ["H", "2i", 0.2765, 0.2151, 0.4378], ["H", "2i", 0.2678, 0.002, 1.0149], ["H", "2i", 0.3171, 0.6148, 0.8645], ["H", "2i", 0.3357, 0.7615, 0.609], ["H", "2i", 0.4122, 0.1067, 0.8999], ["H", "2i", 0.4061, 0.1484, 0.221], ["H", "2i", 0.4238, 0.3404, 0.9853], ["H", "2i", 0.4313, 0.3625, 0.7552], ["H", "2i", 0.4701, 0.709, 0.402], ["Cu", "2i", 0.0471, 0.6761, 0.5492], ["C", "2i", 0.0033, 0.5826, 0.1885], ["C", "2i", 0.0897, 0.6512, 0.0489], ["C", "2i", 0.2089, 0.3498, 0.1792], ["C", "2i", 0.244, 0.5647, 0.9738], ["C", "2i", 0.2558, 0.1823, 0.2559], ["C", "2i", 0.2982, 0.7693, 0.2696], ["C", "2i", 0.3043, 0.4121, 0.0398], ["C", "2i", 0.3716, 0.491, 0.4095], ["C", "2i", 0.4405, 0.6534, 0.3289], ["O", "2i", 0.0848, 0.9927, 0.7954], ["O", "2i", 0.1299, 0.7844, 0.3484], ["O", "2i", 0.2203, 0.4872, 0.511], ["O", "2i", 0.2257, 0.831, 0.594], ["O", "2i", 0.2829, 0.0838, 0.9274], ["O", "2i", 0.352, 0.8475, 0.1458], ["O", "2i", 0.4641, 0.366, 0.3745]], "relaxed_in": "r²SCAN+rVV10", "starting_structure": "a measured one from the Crystallography Open Database"}, "values": {"magnetic_order": "ferromagnetic", "kind_of_order_is_decided_in_this_method": false, "net_moment_μB_per_formula_unit": 1.0, "magnetisation_T": 0.038, "site_moments_μB": {"N1": 0.06, "N2": 0.03, "Cu": 0.67, "O2": 0.05, "O3": 0.05}, "list_of_orders": [{"order": "spins opposed in all of the Cu–Cu pairs at 3.70 Å, none at 5.37 Å, none at 6.91 Å and all at 8.82 Å", "energy_meV_per_magnetic_atom": -0.1}, {"order": "spins opposed in none of the Cu–Cu pairs at 3.70 Å, none at 5.37 Å, all at 6.91 Å and none at 8.82 Å", "energy_meV_per_magnetic_atom": -0.1}, {"order": "spins opposed in all of the Cu–Cu pairs at 3.70 Å, all at 5.37 Å, none at 6.91 Å and all at 8.82 Å", "energy_meV_per_magnetic_atom": 0.0}, {"order": "spins opposed in none of the Cu–Cu pairs at 3.70 Å, all at 5.37 Å, all at 6.91 Å and none at 8.82 Å", "energy_meV_per_magnetic_atom": 0.0}, {"order": "parallel spins", "energy_meV_per_magnetic_atom": 0}]}, "ground_state": {"method": "r²SCAN+rVV10", "program": "dft", "energy_above_hull_meV_per_atom": 135}, "notes_on_the_results": {"notes": ["By their coarse meshes of k-points, the list's energies can be several meV off.", "The lowest orders that were compared lie within 1 meV per magnetic atom of each other, so in this method the crystal would order only below about 10 K, if at all, unless other pairs of spins couple more strongly.", "The magnetic order is undecided, since the lowest states are too close to rank with confidence. One of them has opposed spins and no net moment, and the values are for another.", "This is the lowest state found from 17 collinear starts. The list's distances and energies, per Cu, are from rougher runs with fewer k-points, on the structure relaxed from parallel spins. The differences below zero are too small for those runs to tell, and the lowest had no final run. The list leaves out further states, from 0.0 up."]}}